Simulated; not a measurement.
{"formula": "K4ThSe4", "space_group": "C2/m", "property": "spin–orbit splittings at the band edges", "method": {"name": "r²SCAN with spin–orbit coupling", "program": "our DFT code", "known_error": "In our tests on 11 semiconductors with no atom heavier than tellurium, r²SCAN's split-off energies were typically 5% under the measured ones (in Carrier and Wei, arXiv:cond-mat/0403409), while its gaps are usually too narrow, and its spin splittings have had only one test against measurement (Sakano et al., arXiv:1205.3005)."}, "notes": ["The bands, and so the gap, were made self-consistent with spin–orbit coupling, with no atom moved.", "The crystal has an inversion, which with time reversal keeps every level twofold, so no band's spins are split.", "Coordinates of k are in the reciprocal axes of the conventional cell.", "The remaining notes are on the crystal's structure and ground state.", "The gap in r²SCAN+rVV10 is typically 20 to 30% too narrow, by our tests."], "structure": {"cell": {"a": 15.48, "b": 4.494, "c": 10.925, "beta": 120.47}, "sites": [["K", "4i", 0.2055, 0, 0.8293], ["K", "4i", 0.3706, 0, 0.5934], ["Th", "2a", 0, 0, 0], ["Se", "4i", 0.1909, 0, 0.2624], ["Se", "4i", 0.4286, 0, 0.1072]], "relaxed_in": "r²SCAN+rVV10", "starting_structure": "a calculated one from the Alexandria database"}, "values": {"r²SCAN_gap_without_the_coupling_eV": 2.27, "r²SCAN_gap_with_the_coupling_eV": 2.24, "valence_top_at": "Γ", "conduction_bottom_at": "Γ", "valence_spin_splitting_meV": 0, "valence_spin_splitting_coefficient_α_eV_Å": 0, "conduction_spin_splitting_meV": 0, "conduction_spin_splitting_coefficient_α_eV_Å": 0}, "ground_state": {"method": "r²SCAN+rVV10", "program": "our DFT code", "energy_above_hull_meV_per_atom": 67, "magnetic_order": "none"}, "repeats": [{"of": "a study of the band edges with spin–orbit coupling", "report": ["VASP calculated the crystal again in r²SCAN with spin–orbit coupling, self-consistently and with no atom moved. VASP's levels were taken at the k-points of our DFT code's edges. The bands without the coupling are our DFT code's.", "Band gap with the coupling: 2.24 eV, direct, at Γ.", "Without the coupling, the valence edge at the zone-boundary point k = (0, 0, 0.5) has three levels within 251 meV. With it, the second pair of levels there lies 131 meV lower than the first, and the third 317 meV lower. The closest fit to one threefold level has a split-off energy of 182 meV. That doesn't count as a value, since without the coupling another level lies only 128 meV beyond them, and may be among those pairs. Here k is in the reciprocal axes of the conventional cell.", "Without the coupling, the conduction edge isn't a threefold level that lies clear of the other bands, so it gets no split-off energy.", "The crystal has an inversion, which with time reversal keeps every level twofold, so no band's spins are split."]}], "notes_on_the_results": {"notes": ["Without the coupling, the valence edge at the zone-boundary point k = (0, 0, 0.5) has three levels within 251 meV. With it, the second pair of levels there lies 135 meV lower than the first, and the third 320 meV lower. The closest fit to one threefold level has a split-off energy of 184 meV. That doesn't count as a value, since without the coupling another level lies only 128 meV beyond them, and may be among those pairs.", "Without the coupling, the conduction edge isn't a threefold level that lies clear of the other bands, so it gets no split-off energy."]}, "run_times": {"this_property": ["Our DFT code, r²SCAN single point, 2 runs (9 atoms): 6 s (30 k-points) and 13 s (120 k-points) on 4 vCPUs (Intel Xeon).", "Our DFT code, r²SCAN single point with band energies (9 atoms, 30 k-points, bands at 90 k-points): 9 s on 16 vCPUs (Intel Xeon).", "Our DFT code, r²SCAN single point with band energies (9 atoms, 30 k-points, bands at 22 k-points): 10 s on 4 vCPUs (Intel Xeon).", "Our DFT code, r²SCAN+SOC single point with band energies (9 atoms, 30 k-points, with a search for the band edges over many further k-points): 15 s on 16 vCPUs (Intel Xeon).", "Together these used 8.3 vCPU-minutes."]}}